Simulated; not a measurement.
{"formula": "LaNi2Si2", "space_group": "I4/mmm", "property": "vacancy", "of": {"defect": "La vacancy", "charge": 0}, "method": {"name": "r²SCAN supercell, relaxed in a fixed cell", "program": "dft", "known_error": "In 25 pure metals the vacancy's energy was 0.3 eV from the measured one on average and up to 1.1 eV off; no alloy or metallic compound was checked, and of magnetic compounds only two oxides, whose O vacancies were 0.3 and 0.9 eV too high."}, "notes": ["It is in a supercell of 60 atoms that repeats every 10.0 Å.", "In the compound the chemical potential of La is at most its element's, and wherever it is lower, the vacancy costs less by as much."], "structure": {"cell": {"a": 4.097, "c": 9.703}, "sites": [["La", "2a", 0, 0, 0], ["Ni", "4d", 0, 0.5, 0.25], ["Si", "4e", 0, 0, 0.3647]], "relaxed_in": "r²SCAN", "starting_structure": "a calculated one from the Materials Project"}, "values": {"formation_energy_with_its_atom_put_in_its_element_eV": 4.73, "the_same_with_no_atom_moved_eV": 4.8, "element_as": "double hcp La (space group P6_3/mmc)", "change_of_net_moment_muB": 0.0}, "ground_state": {"method": "r²SCAN", "program": "dft", "energy_above_hull_meV_per_atom": 0, "magnetic_order": "none"}, "notes_on_the_results": {"notes": ["Relaxing moves the nearest atoms: 8 Ni by 0.02 Å inwards; 10 Si by 0.02 Å inwards on average.", "A learned potential (PET-OMat) gave DFT its first guess, and found no other low minimum by pushing the atoms around this vacancy."]}, "run_times": {"this_property": ["The learned potential PET-OMat, relaxations of a supercell with a vacancy (59 atoms, 1 defect position): 28 s on 16 vCPUs (AMD EPYC).", "r²SCAN relaxation in a fixed cell, 2 runs (24 k-points, 4 steps): 30 s (60 atoms) and 34 s (59 atoms) on 16 vCPUs (AMD EPYC).", "r²SCAN single point, 4 runs (59 atoms): from 23 s (24 k-points) to 85 s (150 k-points) on 16 vCPUs (AMD EPYC), summing to 3.3 min.", "r²SCAN single point, 2 runs (5 atoms): 9 s (288 k-points) and 28 s (1,800 k-points) on 4 vCPUs (AMD EPYC).", "Together these used 80 vCPU-minutes.", "Its runs, timed or not, include those on the perfect crystal, but not any shared ones behind its element's energy."]}}